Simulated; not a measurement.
{"formula": "BiCuZrS4", "space_group": "Imma", "property": "large polarons", "method": {"name": "r²SCAN, by Fröhlich's model and Feynman's solution of it, from the band masses, the Born charges and the vibrations at Γ", "program": "dft", "known_error": "In our tests on six simple semiconductors and halides, the electrons' coupling lay within 20% of the value that follows from measurements in five (listed by Devreese, arXiv:cond-mat/0004497) and was half of it in CuCl (whose measured phonon we took from memory), and holes, edges of d or f bands and compounds of Pb, Bi or Po weren't tested."}, "notes": ["Spin–orbit coupling is left out. Where an edge is made of the levels of Bi, other than s levels, it can change that carrier's mass severalfold, and the other values change with the mass.", "Masses are in electron masses, at the polar phonons' energy from each band edge, and α is the Fröhlich coupling. The model leaves out short-range forces, which can trap a carrier whatever its α.", "Here k is in the reciprocal vectors of the cell that is given.", "The remaining notes are on the crystal's structure and ground state.", "r²SCAN puts Cu's and Ag's filled d levels too high, so such a compound's gap is typically 0.6 to 1.1 eV too narrow, and can close."], "caution": "Some of these results are doubtful; see the notes after them.", "structure": {"cell": {"a": 7.525, "b": 7.606, "c": 10.916}, "sites": [["Bi", "4a", 0, 0, 0], ["Cu", "4e", 0, 0.25, 0.6227], ["Zr", "4c", 0.25, 0.25, 0.25], ["S", "8h", 0, 0.0115, 0.2551], ["S", "8i", 0.2327, 0.25, 0.4845]], "relaxed_in": "r²SCAN", "starting_structure": "a calculated one from the Alexandria database"}, "values": {"electron_frohlich_coupling": 0.717, "electron_polaron_binding_meV": 22, "electron_polaron_mass_m_e": 0.41, "hole_frohlich_coupling": 0.888, "hole_polaron_binding_meV": 27, "hole_polaron_mass_m_e": 0.68, "mean_longitudinal_polar_phonon_meV": 30}, "ground_state": {"method": "r²SCAN", "program": "dft", "energy_above_hull_meV_per_atom": 17, "magnetic_order": "none"}, "notes_on_the_results": {"notes": ["ε∞ is 11.25 and ε₀ is 30.2, and 1/ε∞ − 1/ε₀, as a mean over directions, is 0.0555. The longitudinal polar modes that screen most lie between 27 and 40 meV.", "Electrons, at Γ: the conductivity mass is 0.36, and α uses ⟨√m⟩² = 0.37. Summed over the polar modes, α is 0.72, and with a mean phonon of 31 meV the length √(ħ/2mω) is 18.4 Å. The polaron is bound by 22.1 meV, and its mass is 0.41.", "Holes, at the zone-boundary point k = (0, 0, 1): the conductivity mass is 0.57, and α uses ⟨√m⟩² = 0.56, over 2 bands. Summed over the polar modes, α is 0.89, and with a mean phonon of 30 meV the length √(ħ/2mω) is 15.0 Å. The polaron is bound by 27.3 meV, and its mass is 0.68. By direction and band, the masses run from about 0.23 to 1.3 or more, so one mass stands for them only roughly.", "With so narrow a calculated gap, ε∞ and a light band's mass can be far off, and the polarons' values with them."]}, "run_times": {"this_property": ["r²SCAN DFPT Γ-point phonons, permittivity and Born charges with their ground state (14 atoms, 5×5×5 k-mesh, further k-points of its own for the field's response): 2.2 min on 16 vCPUs (Intel Xeon).", "r²SCAN single point with band energies, 2 runs (14 atoms, 72 k-points, bands at 56 k-points): 10 to 12 s each on 16 vCPUs.", "Together these used 42 vCPU-minutes."]}}